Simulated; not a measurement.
{"formula": "CsLiSO4", "space_group": "Pnma", "property": "Seebeck coefficient against doping and temperature", "of": {"carriers": "electrons"}, "method": {"name": "Boltzmann equation at a constant relaxation time, on r²SCAN's bands with spin–orbit coupling", "program": "The DFT code and BoltzTraP2 26.3.1", "known_error": "In our only tests with gaps over 1 eV in r²SCAN, on three oxides and TiCoSb, whose gaps reach 2.2 eV, it fell short of all 14 measured coefficients, typically by a third. Our checks add no k-points between the lines that a note describes, so a value can occasionally be off by several times what they show, above all where many bands cross near an edge, as in a supercell."}, "notes": ["Each mass is that of one parabolic band with as many electrons and the same conductivity or Seebeck coefficient.", "The values without an axis are for grains of all orientations side by side.", "While one sign of carrier conducts, the coefficient depends on how the relaxation time changes with energy, and not on its length. The second set of values has scattering in proportion to the density of states, which in doped crystals missed measurements by more, nearly always falling short, and sometimes had the wrong sign.", "The highest power factor is sought among the dopings of 10¹⁷ to 10²¹ per cm³ that give the coefficient the carriers' own sign, and leave the Fermi level within 0.5 eV of the gap.", "Doping only moves the Fermi level in the static crystal's bands, which is crude at 10²¹ per cm³. Phonon drag and polarons are left out, and whether the crystal can be so doped or so heated isn't calculated.", "The remaining notes are on the crystal's structure and ground state.", "The gap in r²SCAN is typically 20 to 30% too narrow, by our tests."], "caution": "Some of these results are doubtful; see the notes after them.", "values": {"net_doping_per_cm3": [1e+18, 1e+19, 1e+20, 1e+21], "seebeck_coefficient_microvolt_per_K": {"300 K": [-409, -218, -71, null], "600 K": [-500, -304, -128, null], "900 K": [-553, -356, -172, null]}, "seebeck_coefficient_with_scattering_by_density_of_states_microvolt_per_K": {"300 K": [-365, -177, -46, null], "600 K": [-452, -257, -90, null], "900 K": [-502, -306, -124, null]}, "seebeck_coefficient_by_axis_microvolt_per_K": {"a": {"300 K": [-410, -219, -73, null], "600 K": [-502, -306, -130, null], "900 K": [-556, -360, -175, null]}, "b": {"300 K": [-409, -218, -70, null], "600 K": [-498, -302, -127, null], "900 K": [-551, -354, -169, null]}, "c": {"300 K": [-409, -218, -70, null], "600 K": [-498, -303, -127, null], "900 K": [-552, -355, -170, null]}}, "conductivity_over_relaxation_time_1e18_per_ohm_m_s": {"300 K": [0.054, 0.53, 5.1, null], "600 K": [0.052, 0.52, 5.0, null], "900 K": [0.05, 0.5, 4.8, null]}, "conductivity_over_relaxation_time_by_axis_1e18_per_ohm_m_s": {"a": {"300 K": [0.065, 0.65, 6.3, null], "600 K": [0.064, 0.63, 6.2, null], "900 K": [0.062, 0.62, 6.0, null]}, "b": {"300 K": [0.049, 0.49, 4.6, null], "600 K": [0.047, 0.47, 4.5, null], "900 K": [0.045, 0.45, 4.3, null]}, "c": {"300 K": [0.047, 0.47, 4.5, null], "600 K": [0.045, 0.45, 4.3, null], "900 K": [0.044, 0.43, 4.2, null]}}, "fermi_level_above_the_conduction_band_bottom_eV": {"300 K": [-0.06, 0.01, 0.14, null], "600 K": [-0.17, -0.05, 0.13, null], "900 K": [-0.31, -0.12, 0.1, null]}, "conductivity_mass_in_electron_masses": {"300 K": [0.53, 0.53, 0.55, null], "600 K": [0.54, 0.54, 0.56, null], "900 K": [0.56, 0.56, 0.58, null]}, "seebeck_mass_in_electron_masses": {"300 K": [0.52, 0.52, 0.53, null], "600 K": [0.53, 0.53, 0.53, null], "900 K": [0.53, 0.53, 0.54, null]}, "highest_power_factor_over_relaxation_time_1e10_W_per_m_K2_s": {"300 K": 3.0, "600 K": 8.3, "900 K": 15}, "doping_at_that_power_factor_per_cm3": {"300 K": 3e+19, "600 K": 9e+19, "900 K": 2e+20}, "seebeck_coefficient_at_that_power_factor_microvolt_per_K": {"300 K": -130, "600 K": -136, "900 K": -138}, "gap_of_these_bands_eV": 6.11}, "structure": {"cell": {"a": 8.659, "b": 5.456, "c": 9.567}, "sites": [["Cs", "4c", 0.0034, 0.25, 0.2184], ["Li", "4c", 0.3204, 0.25, 0.9171], ["S", "4c", 0.2091, 0.25, 0.5798], ["O", "4c", 0.0391, 0.25, 0.5783], ["O", "4c", 0.2653, 0.25, 0.7255], ["O", "8d", 0.2316, 0.5291, 0.0071]], "relaxed_in": "r²SCAN", "starting_structure": "a measured one from the Crystallography Open Database"}, "ground_state": {"method": "r²SCAN", "program": "dft", "energy_above_hull_meV_per_atom": 0, "magnetic_order": "none"}, "notes_on_the_results": {"notes": ["The bands have a gap of 6.11 eV, against a gap of 6.11 eV without spin–orbit coupling.", "Within 0.3 eV of their bottom, the conduction bands have minima at Γ (one valley).", "The sums count the calculated bands' states within 1.2 eV of the band edges, with BoltzTraP2's limit on the Fermi function's argument (fd._FD_XMAX) set to 60. For the second set, our script finds the mean squared velocity at each energy in bins of 0.005 meV, on up to eight randomly shifted k-meshes.", "BoltzTraP2 interpolated the bands from 233 k-points that symmetry leaves distinct, and misses further points near the edges by about 1 meV. The crystal's lattice planes lie up to 9.6 Å apart, so each k-point near a band edge was put on a line of 12 across the zone, at right angles to those planes. As a check, the sums were repeated with lines of half as many, and with a Fourier series that is smoother from one line to the next, each time with other random shifts. That changes the given tables of Seebeck coefficients and conductivities by 5% or less, with a coefficient's size taken as at least 86 μV/K and at most 500.", "A null Seebeck coefficient at one doping is where the Fermi level would lie over 0.5 eV beyond the gap, which wasn't calculated."]}, "run_times": {"this_property": ["r²SCAN+SOC single point with band energies, 3 runs (28 atoms, 24 k-points): from 41 s (bands at 24 k-points) to 47 s (bands at 57 k-points) on 16 vCPUs (Intel Xeon), summing to 2.2 min.", "r²SCAN+SOC single point with band energies (28 atoms, 24 k-points, bands at 161 k-points): 2.1 min on 16 vCPUs (Intel Xeon).", "BoltzTraP2, band interpolation and Boltzmann transport, 3 runs (28 atoms, 16 bands): from 27 s to 27 s (both of those: 233 irreducible k-points) on 4 vCPUs (AMD EPYC), summing to 81 s.", "BoltzTraP2, band interpolation and search for valleys (28 atoms, 16 bands, 78 irreducible k-points): 3 s on 4 vCPUs (AMD EPYC).", "Together these used 75 vCPU-minutes."]}}